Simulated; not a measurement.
{"formula": "Tb3CuSnS7", "space_group": "P6_3", "property": "point defect", "of": {"defect": "Nd on Tb's site"}, "method": {"name": "HSE06 supercell at one k-point, with the atoms held where r²SCAN left them after a search in PBEsol, and corrected for its size, with the 4f electrons of Nd held in the core, as many as Nd³⁺ has", "program": "VASP 6.6.1, with our DFT code for the band gap and the permittivities, and pydefect 0.10.1 for the correction", "known_error": "This sort of defect wasn't checked systematically, but donors' levels deeper than 0.1 eV were 0.3 eV from measured ones on average, and anion vacancies' 0.5 eV; any level at which the 4f shell of Nd gains or loses an electron is missing, and so is any charge that needs one; it binds localised holes less deeply than our study in r²SCAN, by up to 2 eV in the widest gaps."}, "notes": ["Charges from +2 to −2 were calculated, in a supercell of 48 atoms whose images lie 9.8 Å apart. There, at one mean-value k-point, away from Γ, VASP relaxed 18 defect structures with PBEsol, and then, with r²SCAN, the best at each charge that the defect held. A relaxation stops, often at its first step in the second functional, once it is predicted to gain under 4 meV more in the first or 8 meV in the second, and that gain is counted. One that runs out of steps may have up to 50 meV left. The size correction (after Kumagai and Oba) uses a static permittivity of 14.5 to 15.6 by axis.", "An electron that might trap itself beside it wasn't sought. Only the nearest neighbours are listed, so longer bonds may be left out.", "The remaining notes are on the crystal's structure and ground state.", "Tb is calculated as trivalent, with its 4f electrons held in the core, so their moment and levels are left out. Its PAW file is pslibrary's, regenerated with an added f projector that was set by agreement with VASP.", "r²SCAN puts Cu's and Ag's filled d levels too high, so such a compound's gap is typically 0.6 to 1.1 eV too narrow, and can close.", "The ground state's values with spin–orbit coupling are our DFT code's without it, plus the changes that VASP finds in r²SCAN, since our DFT code can't add it with our PAW files that hold 4f electrons in the core."], "caution": "Some of these results are doubtful; see the notes after them.", "structure": {"cell": {"a": 9.756, "c": 6.251}, "sites": [["Tb", "6c", 0.1522, 0.3601, 0], ["Cu", "2a", 0, 0, 0.1122], ["Sn", "2b", "1/3", "2/3", 0.4342], ["S", "2b", "1/3", "2/3", 0.815], ["S", "6c", 0.0829, 0.5615, 0.2555], ["S", "6c", 0.1152, 0.2604, 0.5802]], "relaxed_in": "r²SCAN", "starting_structure": "a calculated one from the Materials Project"}, "values": {"host_band_gap_eV": 2.56, "stable_charges": null, "transition_levels": [{"charges": "+1/0", "above_valence_band_eV": null, "below_conduction_band_eV": null}, {"charges": "0/-2", "above_valence_band_eV": null, "below_conduction_band_eV": null}]}, "ground_state": {"method": "r²SCAN", "program": "our DFT code", "energy_above_hull_meV_per_atom": 1, "magnetic_order_without_4f_moments": "none"}, "notes_on_the_results": {"notes": ["VASP then ran HSE06 on five of the defect's structures and on the perfect cell, with the atoms held. Those are the states that were stable in r²SCAN or might become so, and the hybrid hasn't tested any other charge. The valence-band top is the perfect cell's highest level, moved by r²SCAN's step from its k-point to the true top, and the gap of 2.6 eV is HSE06's by our DFT code. These values leave out spin–orbit coupling, which hardly changes the ground state's gap. The 4f electrons of Tb are held in the core, so any band edge, level or trapping that they would bring is left out.", "The study in r²SCAN has these doubts. At a charge of −2, but for the move of the conduction-band bottom to HSE06's, electrons are bound hardly more deeply than in the perfect crystal, if at all, and may lie on the host. So that charge isn't counted. The charge −1 misses being stable by 0.23 eV. But its electron is taken to move with the conduction-band bottom from r²SCAN to HSE06, which adds 0.17 eV, while those at −2 aren't, in much the same structure. So it may be stable, and its energy and levels aren't settled. Whether a charge more negative than 0 is stable isn't known, since that turns on an energy that this method can't give. The hybrid ran only on its structures, so a level beside a charge of −2 isn't settled here either.", "A carrier is widely spread in the hybrid. In so small a cell its exchange with itself and the size correction then make its level too deep, so that isn't settled.", "As the Fermi level rises through the gap, the defect's charge seems to go from +1 to 0, then −2. (+1/0) isn't settled, and came out 0.17 eV above the valence-band top and 2.39 eV below the conduction-band bottom. (0/−2) isn't settled, and came out 2.33 eV above the valence-band top and 0.24 eV below the conduction-band bottom. It takes more than one electron at once (negative U), and there the charge −1 lies 0.12 eV higher.", "Counting from the valence-band top, the study from r²SCAN's energies, in the same gap, has (+1/0) at 0.17 eV; (0/−2) at 2.31 eV. That study's energy at a charge of +1 isn't plain r²SCAN's, whose self-interaction tends to spread a carrier. The trapped hole's energy is taken from its orbital, as calculated in the same structure without that carrier. Not all of that study's levels are settled.", "At a charge of 0, it has 7 S at 2.78 to 3.19 Å and 1 Cu at 3.16 Å, where Tb had 7 S at 2.73 to 3.15 Å and 1 Cu at 3.13 Å. At a charge of +1, with one unpaired electron and 44% of the atoms' spin on one Cu, it has 7 S at 2.79 to 3.17 Å and 1 Cu at 3.15 Å, where Tb had 7 S at 2.73 to 3.15 Å and 1 Cu at 3.13 Å. At a charge of −2, it has 7 S at 2.79 to 3.19 Å and 1 Cu at 3.16 Å, where Tb had 7 S at 2.73 to 3.15 Å and 1 Cu at 3.13 Å.", "At a charge of +1 a carrier has a wide orbital, which in so small a cell gains up to 0.13 eV too much by exchange with itself, so it may be bound that much less.", "The 4f electrons of Nd are held in the core, so any band edge, level or trapping that they would bring is left out. That near the conduction-band bottom, and at so high a charge, (0/−2) may not lie in the gap at all, given the error of the correction for the cell's size.", "HSE06 often makes so wide a gap too narrow, by a few tenths of an eV or, in the widest, by over 2 eV, so levels may lie further from one edge or both than is given, and one just inside the true gap may be missed."]}, "run_times": {"this_property": ["Our DFT code, r²SCAN single point (24 atoms, 36 k-points): 23 s on 4 vCPUs (AMD EPYC).", "Our DFT code, HSE06 single point with band energies (24 atoms, 36 k-points, bands at 1 k-point): 4.8 min on 16 vCPUs (AMD EPYC).", "Our DFT code, r²SCAN single point with band energies (24 atoms, 45 k-points, bands at 4 k-points): 35 s on 4 vCPUs (AMD EPYC).", "Our DFT code, r²SCAN DFPT Γ-point phonons, permittivity and Born charges with their ground state (24 atoms, 45 k-points, 288-point k-mesh for the field's response in a reduced basis): 32 min on 16 vCPUs (AMD EPYC).", "pydefect, finite-size charge corrections, 29 runs: 2 to 4 s each on 4 vCPUs (Intel Xeon), summing to 66 s.", "Its runs, timed or not, include those on the perfect crystal, and the semilocal search for the defect's structures."]}}